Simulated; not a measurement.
{"fragment": "Ir(PF3)", "formula": "IrPF3", "face": "Ir(111)", "about": "Part of a network of reactions for the thermal atomic layer deposition of Ir on itself. The slab was cut from the crystal at rev-vdW-DF2's lattice (a = 3.859 Å), and is 11.1 Å thick, with its lowest 67% of atoms held. In rev-vdW-DF2's tests of this slab with Cl, CO and an adatom, a finer k-mesh than the energies' moved an energy of adsorption by up to 0.02 eV (1.0%), a wider cell (where the site was the same) by 0.05 eV (2.3%), and more held layers by 0.06 eV (2.9%), where the percentages are of those energies' mean size.", "method": "Plane-wave PAW DFT. rev-vdW-DF2 made the structures and vibrations, from starts that learned potentials proposed, and r²SCAN+rVV10, optB88-vdW and RPBE are single points on those structures. optB88-vdW is close kin to rev-vdW-DF2, so their agreement shows little, and RPBE has no dispersion, so it binds large fragments too weakly. A star marks what is adsorbed. Each fragment is alone in its cell on a clean face, where a film that grows is crowded and rough. Energies are electronic, with no zero-point energy unless they say so. The slab is Ir96, with its lowest 64 atoms held, in a cell of 1.03 nm² by 30 Å, with a dipole correction. Its k-mesh is 2×2 shifted for structures and 3×3 shifted for energies, which are extrapolated from a Gaussian smearing of 0.2 eV. Each energy had a search for lower electronic states. rev-vdW-DF2's also tested for a magnet, and the other methods have spin only where it found one. Free molecules and solids were relaxed in rev-vdW-DF2 too, in cells and meshes of their own, and each method has one cutoff for them and the slab. Atoms count as bonded within 1.22 times the sum of their covalent radii plus 0.1 Å, and hollows of different stacking aren't told apart. Wavenumbers are with the slab held still, so by the reduced mass the stretch of a bond to one of its atoms is too low, by up to about half where that atom is much the lighter.", "search": "The learned potential PET-MAD relaxed 112 starts, which were made by docking it at random sites. It then tried 96 changes to the lowest. Another learned potential relaxed 144 more starts. DFT relaxed 5 of the proposed structures.", "known_errors": ["Against 9 binding energies of H, O and small molecules on Ru, Rh and Ir, derived from measurements, the mean absolute error was 0.33 eV (29% of the mean size) in rev-vdW-DF2, 0.49 (43%) in r²SCAN+rVV10, 0.33 (29%) in optB88-vdW and 0.29 (25%) in RPBE. In rev-vdW-DF2, all of them were too strong. RPBE's error is mostly that of NH₃ and two alkanes, which it binds too weakly or not at all. In rev-vdW-DF2, 7 differences between them of over 0.2 eV (0.61 on average) were 25% off, and 100% had the right sign. So rev-vdW-DF2 missed our pass mark (0.2 eV and 25%, with differences under 50% off and 85% right in sign). Trends between faces are barely tested. No measured case had a halogen, a precursor or a large ligand, or was on Mo or a compound.", "In all 26 whole reactions that were checked against tabulated enthalpies (of metal halides, carbonyls and RuO₄), all four methods put the way from the gaseous precursor to the film too far uphill, by a mean 1.6 to 1.9 eV a molecule (47% to 57% of the mean size). Their spread doesn't show this error, and how it's shared among the steps is unknown.", "A random 75 early fragments were searched again, about three times as hard and from another seed. In rev-vdW-DF2 that found a state over 0.1 eV lower (3% of a mean formation energy) in 6 of them, by at most 0.8 eV. The larger ones among them had had about 50 to 65 starts on PET-MAD, where later ones have 112."], "first_starts_that_became_something_else_on_PET-MAD": {"Ir(PF2)* + F*": 23, "Ir* + PF3*": 3, "Ir(PF2)F*": 2, "Ir(PF)F2*": 1}, "formation_energy_eV": {"reaction": "Ir(solid) + 3 HF(g) + PH3(g) → Ir(PF3)* + 3 H2(g)", "rev-vdW-DF2": -1.5, "r²SCAN+rVV10": -1.84, "optB88-vdW": -1.73, "RPBE": -0.84, "range": "1.00 eV, 68% of their mean size (0.34 eV without RPBE)", "signs": "agree"}, "in_rev-vdW-DF2": {"bonded": "Ir to 3 Ir", "bonds_to_the_slab_Å": {"Ir1–Ir(s)": [2.5, 2.52, 2.59]}, "own_bonds_Å": {"Ir1–P3": 2.17, "F2–P3": 1.58, "P3–F4": 1.58, "P3–F5": 1.58}, "bader_charge_e": -0.02, "bader_charges_e": {"Ir1": -0.09, "F2": -0.8, "P3": 2.45, "F4": -0.79, "F5": -0.79}, "work_function_eV": {"clean": 5.75, "with_it": 5.65}, "d_band_centre_of_the_bonded_atoms_when_clean_eV": -2.13, "largest_move_of_a_slab_atom_Å": 0.12, "wavenumbers_cm-1": "19 26 34 76 79 130 192 194 245 347 350 499 818 833 838", "structure_Å": "Ir1 0.00 0.00 1.96; F2 -0.09 -2.95 3.30; P3 -0.03 -1.40 3.61; F4 1.18 -1.43 4.63; F5 -1.20 -1.34 4.66; Ir(s) -1.47 -0.76 0.06; Ir(s) 1.44 -0.77 0.06; Ir(s) -0.03 1.74 0.04"}, "run_times": ["a search for a fragment's poses with the learned potential PET-MAD (101 atoms): 1,063 s on 16 vCPUs (AMD EPYC).", "relaxations with a learned potential, and not DFT (101 atoms): 22 s on one shared H100.", "rev-vdW-DF2 relaxation of a slab, 6 runs (96 to 101 atoms): 58 to 741 s each on 16 vCPUs (AMD EPYC).", "rev-vdW-DF2 single point on a slab, with a search for lower electronic states, 3 runs (96 to 101 atoms): 37 to 1,243 s each on 16 vCPUs (AMD EPYC).", "r²SCAN+rVV10 single point on a slab, with a search for lower electronic states, 2 runs (96 to 101 atoms): 276 to 344 s each on 16 vCPUs (AMD EPYC).", "optB88-vdW single point on a slab, with a search for lower electronic states, 2 runs (96 to 101 atoms): 70 to 101 s each on 16 vCPUs (AMD EPYC).", "RPBE single point on a slab, with a search for lower electronic states, 2 runs (96 to 101 atoms): 52 to 81 s each on 16 vCPUs (AMD EPYC).", "rev-vdW-DF2 force constants of an adsorbate by finite differences in the DFT code (101 atoms): 710 s on 16 vCPUs (AMD EPYC)."]}